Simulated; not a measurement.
{"formula": "RhPt6Ag", "space_group": "P4/mmm", "property": "magnetocrystalline anisotropy and orbital moments", "method": {"name": "r²SCAN with spin–orbit coupling, in the projected form, by second variation, summed by tetrahedra", "program": "dft", "known_error": "On 20 ferromagnetic metals in our tests, given their measured structures and orders, it had the measured easy direction for 16 and the anisotropy constant within a factor of two for 10, but another order can reverse its sign. r²SCAN has no unique form for spins that can tilt. On 60 random magnets with small cells, in the DFT code but with smearing, older PAW data and coarser k-meshes, the spin–orbit part in its multicollinear form, which we trust less, differed from the projected form's by a median of 21%, and had the other sign for 6. In the projected form, second variation came within 10% of self-consistent runs for 56 of the 58 of those that had both."}, "notes": ["The anisotropy field is 2K/M, the magnetic hardness is √(K/μ₀M²), and the bound on the energy product is for a coercivity as large as that field.", "With so heavy an element, second variation can be a third off a self-consistent result.", "The anisotropy is for 0 K, and includes the dipolar energy. We haven't tested the orbital moments against measurements.", "An element's sites are numbered as they come in the structure.", "The remaining notes are on the crystal's structure and ground state.", "The magnetic orders were compared without spin–orbit coupling, which is strong on Rh, and can change which is lowest.", "r²SCAN can give a metal moments that are too large, or that the real one lacks, and can choose the wrong order."], "values": {"anisotropy_constant_MJ_per_m3": 5.98, "anisotropy_energy_meV_per_magnetic_atom": 4.6, "easy_axis": "c", "direction_is_clear_of_the_k_point_error": true, "anisotropy_field_T": 52, "magnetic_hardness_parameter": 9.48, "bound_on_the_energy_product_kJ_per_m3": 17, "spin_magnetisation_T": 0.29, "orbital_moments_μB": {"spins along c": {"Rh": -0.03, "Pt1": 0.111, "Pt2": 0.065, "Pt3": 0.071}, "spins along a": {"Rh": 0.021, "Pt1": 0.068, "Pt2": 0.066, "Pt3": 0.076}}}, "structure": {"cell": {"a": 3.947, "c": 7.872}, "sites": [["Rh", "1a", 0, 0, 0], ["Pt", "1c", 0.5, 0.5, 0], ["Pt", "1d", 0.5, 0.5, 0.5], ["Pt", "4i", 0, 0.5, 0.2446], ["Ag", "1b", 0, 0, 0.5]], "relaxed_in": "r²SCAN", "starting_structure": "a calculated one from the Alexandria database"}, "ground_state": {"method": "r²SCAN", "program": "dft", "energy_above_hull_meV_per_atom": 24, "magnetic_order": "ferromagnetic"}, "notes_on_the_results": {"notes": ["Spin–orbit coupling is added to the collinear state by second variation. In r²SCAN the spin moments within atomic spheres are Rh 1.22, Pt1 0.34, Pt2 0.23, Pt3 0.34 μB. The magnetic atoms are taken to be those of Rh.", "The easy axis is c. Spins at right angles to it, along a, cost 4.58 meV per magnetic atom more, so K = 5.98 MJ/m³, to within about 0.43 from the k-points and how they are summed.", "In meV per magnetic atom, the energy along a less that along c is made of +3.93 from spin–orbit coupling in second variation with smearing, +0.65 from removing the smearing and −0.01 from the dipolar fields between the atoms (without a sample's shape). Half the change in each element's spin–orbit energy is Rh −1.28, Pt +6.06, Ag −0.15. That splits what two elements cause together equally between them, and would add up to the first part if second order were exact.", "Orbital moments are means over a site's atoms, projected on orthogonalised (Löwdin) atomic orbitals, in second variation, and positive where parallel to the atom's spin.", "The dipolar part is summed over the spin density of the run without spin–orbit coupling. It leaves out each atom's field on itself, taking an atom to be all the points that lie nearest to it.", "In its projected form, r²SCAN sees the spin density only along the direction that is being tested, so a tilt of the spins away from that direction has no exchange field.", "The finest k-mesh has 11,664 points. The directions' energies are summed on it by tetrahedra, which have no smearing but converge more slowly with the k-mesh. The density, the spin and orbital moments and the elements' shares have a Gaussian smearing of 0.1 eV. The PAW data and the cutoff, of 627 eV, are the defaults of the DFT code."]}, "run_times": {"this_property": ["r²SCAN single point (8 atoms, 432 k-points, spin-polarised): 74 s on 4 vCPUs (Intel Xeon).", "NumPy and SciPy, dipolar sum over the spin density: 9 s on 4 vCPUs (Intel Xeon).", "r²SCAN single point with force-theorem magnetic anisotropy, continued from the converged state, 2 runs (8 atoms, 432 k-points, spin-polarised): 11 min (3,456-point k-mesh for the non-self-consistent bands) and 24 min (11,664-point k-mesh for the non-self-consistent bands) on 4 vCPUs (Intel Xeon).", "Together these used 2.4 vCPU-hours."]}}